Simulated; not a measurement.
{"material": "amorphous SiO₂/largely crystalline HfO₂ with an oxide layer of 75% V and 25% Y", "family": "dipole layers between amorphous silica and largely crystalline hafnia", "design": {"dopant": "V", "codopant": "Y", "share": 25}, "added_cations_1e14_per_cm2": {"V": 5.44, "Y": 1.81}, "method": "Learned potentials made this structure. NEP89 quenched the two films, and PET-MAD relaxed them, and then, with every mass set to 25 u, melted the middle of the stack at 5000 K, held it at 3200 K for 4.5 ps, cooled it to 1400 K in 9 ps and then to 100 K, and relaxed it. r²SCAN at 500 eV (PAW, Γ point, dipole correction) then relaxed it for up to 12 steps, towards 0.12 eV/Å. Atoms tagged 0 stayed where the potentials put them, and those tagged 2 moved as one body. The undoped stacks' and crystalline oxides' values were calculated beforehand in the DFT code, with the same PAW files. A threshold shift is the vacuum step of a blank, which is the same stack with a layer of HfO₂, less this stack's.", "check_against_measurements": "This method missed its check: for six elements, differences between mean shifts were 0.32 V off, where 0.25 was allowed and predicting no change gives 0.44. That supports a large change's direction, and not its size. The other quantities are unchecked. No measured shift was compared for V. Measured with Y alone, in other stacks: −0.14 V for 0.1 nm of its oxide, and −0.22 V for 0.7 nm (Zheng et al., IEEE Transactions on Electron Devices, 2022).", "limits": "There is no silicon channel, gate metal or fixed charge, and the layer was put at the interface by hand. The potentials have no explicit long-range electrostatics. PET-MAD's energies favour large dipoles more than r²SCAN's do, so it probably exaggerates differences between layers. The slab's free faces can set its gap. The melt's height is fixed by an assumed volume for each oxide, which the added thickness mostly repeats.", "note": "This is one small glass. Its step scatters from glass to glass by 0.6 to 1.2 V, depending on the layer, so only the mean of many is a prediction. A state's shares are as the DFT code divides it among the atoms, and another division would give other shares.", "zero_of_the_shifts": "The blank only adds HfO₂ to HfO₂, which should shift nothing, yet its vacuum step lies 0.26 ± 0.05 V from that of the stack with no layer, for an unknown cause. So the zero of these shifts is unsure by about that much, and those from the blank were mostly more negative than the measured ones.", "threshold_shift_of_all_cells_V": {"mean": -0.318, "standard_error": 0.074, "cells": 126, "mean_from_the_stack_with_no_layer": -0.05}, "r2SCAN": {"vacuum_step_hafnia_less_silica_eV": -1.02, "slab_gap_eV": 2.082, "highest_filled_state_shares": {"O": 0.96, "Si": 0.0, "Hf": 0.04, "Y": 0.0, "V": 0.0}, "lowest_empty_state_shares": {"O": 0.25, "Si": 0.0, "Hf": 0.04, "Y": 0.0, "V": 0.7}, "threshold_shift_V": -0.82, "largest_force_left_eV_per_angstrom": 0.07, "dopants": {"V": {"effective_coordination_number": 3.77, "oxygen_bond_angstrom": 1.705, "share_of_its_oxygens_on_Si": 0.17, "share_of_its_oxygens_on_Hf": 0.67}, "Y": {"effective_coordination_number": 6.22, "oxygen_bond_angstrom": 2.29, "share_of_its_oxygens_on_Si": 0.1, "share_of_its_oxygens_on_Hf": 0.5}}, "Si_O_Si_bridges": 45, "oxygens_on_one_Si": 6, "O_O_bonds": 0}, "structure_from_the_learned_potentials": {"cell_angstrom": [10.5, 10.5, 30.0], "elements": "O Si O Si O O Si Si O Si O Si O O O O Si O O O O Si Si O O O Si O O O O O Si O O O O Si O O O O Si O O Si Si Si O O O Si O O Si O O O O O O Si Si O O O O O Si Si Si Si O Hf O O Hf O O O Hf Hf O O O Hf O Hf O Hf O O Hf O O O O Hf O O O O O Hf Hf O O Hf Hf O O Hf Hf O Hf O O Hf O O O O O O O O Hf O Hf O Hf O O O O O O Hf O O O Hf Hf Hf Y V V O O O O O Y O V O O O O O V O V O O O O O V O", "tags": "00111000011111000101011110011001010101110110101111110011011000000000001111222222211212111121222212111111212122222222212111122221112212121111211111111111111111111111111111", "positions_angstrom": [[10.264, 2.8, 5.476], [2.263, 7.018, 7.021], [2.433, 7.442, 14.004], [8.333, 1.741, 11.033], [4.136, 7.851, 10.495], [3.798, 2.827, 8.266], [10.419, 5.594, 7.516], [8.931, 3.667, 5.985], [3.517, 6.931, 6.018], [4.017, 7.296, 13.778], [5.393, 1.861, 9.931], [4.088, 2.784, 9.882], [7.262, 5.221, 12.533], [5.499, 9.974, 10.953], [2.628, 7.058, 8.601], [5.298, 7.05, 7.842], [6.586, 6.3, 8.434], [9.125, 0.953, 12.213], [7.691, 7.498, 8.499], [8.796, 6.535, 10.692], [1.378, 5.684, 6.838], [0.204, 0.685, 12.355], [5.219, 8.497, 11.499], [9.314, 2.53, 10.024], [0.748, 0.186, 10.944], [4.754, 1.205, 6.324], [3.985, 2.627, 6.661], [7.601, 0.681, 10.067], [0.954, 2.071, 12.657], [5.816, 10.239, 8.295], [1.142, 0.468, 6.107], [4.594, 8.59, 12.982], [9.658, 3.0, 8.547], [1.671, 1.65, 16.146], [2.437, 2.69, 6.113], [2.761, 3.938, 12.72], [10.167, 6.987, 8.293], [7.282, 6.189, 11.237], [4.329, 4.217, 10.632], [4.39, 1.378, 16.042], [7.506, 3.908, 5.199], [1.491, 8.287, 10.583], [6.046, 0.402, 9.765], [3.308, 9.922, 7.417], [9.038, 3.879, 13.962], [5.055, 7.336, 6.254], [0.575, 9.447, 9.952], [9.055, 7.477, 9.384], [6.518, 5.617, 9.903], [7.468, 2.81, 11.851], [9.541, 8.931, 9.878], [3.508, 5.035, 11.8], [1.452, 8.335, 6.513], [1.031, 9.946, 8.513], [2.672, 7.288, 10.174], [2.951, 2.084, 10.846], [5.306, 8.948, 6.031], [2.426, 5.929, 11.003], [6.535, 7.584, 11.53], [5.923, 6.235, 5.389], [10.247, 4.506, 8.699], [1.723, 9.815, 7.092], [6.281, 4.722, 5.96], [6.855, 5.044, 7.45], [4.933, 3.802, 6.032], [8.547, 2.899, 7.368], [9.44, 5.187, 6.295], [0.447, 2.175, 7.962], [0.943, 2.064, 6.392], [4.836, 10.209, 6.989], [2.516, 2.382, 12.394], [7.529, 3.734, 13.199], [8.511, 0.212, 15.137], [0.93, 9.132, 19.201], [0.594, 6.401, 24.738], [0.589, 8.843, 24.799], [9.344, 2.455, 24.376], [2.34, 6.45, 22.779], [4.09, 6.4, 24.736], [2.341, 1.203, 22.795], [2.34, 7.696, 24.368], [1.332, 8.397, 15.369], [0.254, 2.517, 20.935], [9.34, 9.175, 22.986], [4.138, 6.258, 17.995], [5.843, 2.455, 24.377], [4.201, 5.462, 20.679], [7.38, 9.384, 19.312], [6.608, 3.068, 14.327], [1.973, 6.404, 20.568], [5.838, 6.454, 22.778], [2.783, 8.147, 19.851], [0.593, 5.037, 23.261], [2.341, 3.921, 22.979], [7.592, 8.843, 24.801], [0.592, 3.599, 24.795], [5.773, 0.415, 19.465], [9.341, 7.699, 24.369], [7.822, 10.305, 21.056], [2.785, 9.835, 15.29], [6.26, 5.315, 18.896], [5.902, 2.786, 17.945], [3.786, 0.172, 21.173], [9.392, 4.156, 20.591], [4.091, 10.289, 23.277], [5.643, 8.354, 20.149], [9.344, 6.451, 22.782], [2.19, 1.393, 20.685], [7.592, 10.291, 23.279], [5.843, 3.925, 22.982], [7.593, 1.157, 24.754], [2.342, 2.452, 24.377], [0.591, 10.289, 23.278], [9.345, 3.921, 22.977], [7.595, 5.037, 23.258], [0.595, 1.156, 24.754], [4.089, 8.841, 24.797], [9.473, 0.954, 20.581], [4.093, 1.155, 24.752], [3.268, 4.053, 17.041], [8.125, 8.914, 13.067], [8.336, 5.304, 16.227], [2.851, 2.826, 19.339], [5.842, 9.179, 22.99], [7.595, 3.6, 24.792], [5.842, 1.207, 22.795], [5.841, 7.697, 24.368], [0.117, 1.782, 18.521], [7.875, 6.092, 18.059], [2.401, 0.156, 19.042], [4.091, 5.037, 23.26], [2.34, 9.176, 22.986], [0.424, 7.402, 19.928], [9.342, 1.202, 22.796], [7.634, 5.087, 21.19], [7.59, 6.402, 24.732], [1.922, 5.233, 18.834], [4.457, 4.155, 18.972], [7.85, 7.365, 19.644], [5.417, 2.917, 20.357], [4.091, 3.598, 24.793], [1.47, 2.915, 17.666], [4.121, 9.592, 19.5], [6.152, 6.455, 20.649], [6.64, 1.475, 15.841], [9.26, 3.968, 15.71], [5.604, 8.455, 16.327], [7.031, 7.89, 17.227], [4.808, 7.264, 15.234], [8.116, 2.434, 20.0], [0.724, 9.287, 17.198], [1.783, 6.82, 16.509], [9.614, 0.431, 17.09], [0.584, 5.084, 21.199], [3.028, 0.994, 15.224], [4.341, 5.978, 12.836], [7.56, 0.354, 17.813], [8.649, 2.554, 16.392], [4.581, 9.086, 17.537], [9.475, 9.868, 19.157], [2.734, 5.715, 17.368], [6.041, 9.74, 15.434], [6.431, 2.016, 19.387], [9.863, 8.179, 15.051], [0.342, 10.086, 13.558], [3.27, 1.481, 13.531], [0.721, 10.396, 21.033], [9.284, 4.936, 18.835], [9.159, 9.471, 14.112], [0.358, 4.072, 16.393]]}, "structure_after_r2SCAN": {"cell_angstrom": [10.5, 10.5, 30.0], "elements": "O Si O Si O O Si Si O Si O Si O O O O Si O O O O Si Si O O O Si O O O O O Si O O O O Si O O O O Si O O Si Si Si O O O Si O O Si O O O O O O Si Si O O O O O Si Si Si Si O Hf O O Hf O O O Hf Hf O O O Hf O Hf O Hf O O Hf O O O O Hf O O O O O Hf Hf O O Hf Hf O O Hf Hf O Hf O O Hf O O O O O O O O Hf O Hf O Hf O O O O O O Hf O O O Hf Hf Hf Y V V O O O O O Y O V O O O O O V O V O O O O O V O", "tags": "00111000011111000101011110011001010101110110101111110011011000000000001111222222211212111121222212111111212122222222212111122221112212121111211111111111111111111111111111", "positions_angstrom": [[10.264, 2.8, 5.476], [2.263, 7.018, 7.021], [2.291, 7.524, 13.837], [8.316, 1.732, 11.024], [4.097, 7.823, 10.481], [3.798, 2.827, 8.266], [10.419, 5.594, 7.516], [8.931, 3.667, 5.985], [3.517, 6.931, 6.018], [3.88, 7.342, 13.696], [5.426, 1.889, 9.908], [4.102, 2.79, 9.869], [7.195, 5.261, 12.486], [5.409, 9.998, 10.917], [2.628, 7.058, 8.601], [5.298, 7.05, 7.842], [6.586, 6.3, 8.434], [9.142, 0.986, 12.218], [7.691, 7.498, 8.499], [8.776, 6.562, 10.691], [1.378, 5.684, 6.838], [0.217, 0.686, 12.34], [5.165, 8.516, 11.46], [9.306, 2.499, 10.012], [0.743, 0.185, 10.93], [4.754, 1.205, 6.324], [3.985, 2.627, 6.661], [7.588, 0.629, 10.112], [1.013, 2.022, 12.69], [5.816, 10.239, 8.295], [1.142, 0.468, 6.107], [4.52, 8.617, 12.928], [9.658, 3.0, 8.547], [1.586, 1.801, 15.921], [2.437, 2.69, 6.113], [2.725, 3.935, 12.692], [10.167, 6.987, 8.293], [7.251, 6.228, 11.205], [4.315, 4.224, 10.625], [4.276, 1.402, 16.088], [7.506, 3.908, 5.199], [1.452, 8.271, 10.581], [6.032, 0.409, 9.76], [3.308, 9.922, 7.417], [8.978, 3.885, 13.813], [5.055, 7.336, 6.254], [0.564, 9.444, 9.941], [9.054, 7.486, 9.374], [6.504, 5.613, 9.891], [7.426, 2.81, 11.793], [9.528, 8.946, 9.862], [3.462, 5.034, 11.775], [1.452, 8.335, 6.513], [1.031, 9.946, 8.513], [2.633, 7.272, 10.168], [2.974, 2.068, 10.826], [5.306, 8.948, 6.031], [2.367, 5.902, 10.97], [6.485, 7.612, 11.475], [5.923, 6.235, 5.389], [10.247, 4.506, 8.699], [1.723, 9.815, 7.092], [6.281, 4.722, 5.96], [6.855, 5.044, 7.45], [4.933, 3.802, 6.032], [8.547, 2.899, 7.368], [9.44, 5.187, 6.295], [0.447, 2.175, 7.962], [0.943, 2.064, 6.392], [4.836, 10.209, 6.989], [2.56, 2.371, 12.374], [7.453, 3.772, 13.109], [8.383, 0.326, 14.967], [0.78, 9.277, 18.935], [0.436, 6.566, 24.459], [0.431, 9.007, 24.521], [9.186, 2.619, 24.098], [2.182, 6.615, 22.5], [3.932, 6.564, 24.458], [2.183, 1.367, 22.516], [2.182, 7.861, 24.09], [1.124, 8.554, 15.108], [0.11, 2.669, 20.698], [9.182, 9.34, 22.708], [3.904, 6.476, 17.867], [5.685, 2.619, 24.098], [4.061, 5.598, 20.411], [7.229, 9.536, 19.054], [6.496, 3.164, 14.225], [1.825, 6.523, 20.257], [5.68, 6.619, 22.5], [2.623, 8.324, 19.678], [0.435, 5.202, 22.982], [2.183, 4.085, 22.701], [7.434, 9.007, 24.523], [0.434, 3.764, 24.517], [5.612, 0.586, 19.199], [9.183, 7.863, 24.091], [7.655, 10.478, 20.785], [2.675, 9.902, 15.18], [6.113, 5.501, 18.595], [5.796, 2.95, 17.718], [3.643, 0.357, 20.906], [9.241, 4.314, 20.337], [3.933, 10.454, 22.999], [5.502, 8.522, 19.914], [9.186, 6.615, 22.504], [2.037, 1.554, 20.41], [7.434, 10.455, 23.001], [5.685, 4.09, 22.703], [7.435, 1.322, 24.476], [2.184, 2.617, 24.099], [0.433, 10.454, 22.999], [9.187, 4.085, 22.699], [7.437, 5.201, 22.98], [0.437, 1.32, 24.475], [3.931, 9.006, 24.519], [9.334, 1.104, 20.347], [3.935, 1.32, 24.474], [3.187, 4.237, 16.789], [7.915, 9.075, 12.887], [8.203, 5.442, 15.977], [2.752, 2.982, 19.093], [5.684, 9.344, 22.711], [7.437, 3.764, 24.513], [5.684, 1.371, 22.516], [5.683, 7.862, 24.09], [0.039, 1.966, 18.294], [7.762, 6.261, 17.811], [2.263, 0.306, 18.766], [3.933, 5.201, 22.982], [2.182, 9.34, 22.708], [0.288, 7.51, 19.555], [9.184, 1.366, 22.518], [7.478, 5.244, 20.905], [7.432, 6.567, 24.454], [1.713, 5.318, 18.534], [4.36, 4.31, 18.695], [7.71, 7.529, 19.39], [5.295, 3.093, 20.121], [3.933, 3.762, 24.515], [1.39, 3.096, 17.447], [3.959, 9.744, 19.273], [5.995, 6.62, 20.38], [6.497, 1.566, 15.709], [9.153, 4.098, 15.549], [5.486, 8.585, 16.115], [6.942, 8.05, 16.956], [4.624, 7.315, 15.168], [7.99, 2.587, 19.739], [0.549, 9.454, 16.923], [1.602, 7.011, 16.319], [9.503, 0.632, 16.884], [0.426, 5.253, 20.921], [2.974, 1.054, 15.159], [4.257, 6.002, 12.812], [7.42, 0.501, 17.576], [8.529, 2.702, 16.257], [4.512, 9.237, 17.339], [9.337, 10.028, 18.909], [2.58, 5.885, 17.118], [5.888, 9.85, 15.172], [6.301, 2.167, 19.168], [9.619, 8.232, 14.845], [0.285, 10.051, 13.52], [3.387, 1.517, 13.489], [0.578, 10.542, 20.759], [9.136, 5.077, 18.576], [8.968, 9.562, 13.947], [0.261, 4.235, 16.175]]}, "run_times": ["melt and quench of 2 cells with the learned potential PET-MAD, 64 runs (170 atoms): 2,615 to 6,395 s each on 4 vCPUs (AMD EPYC, Intel Xeon).", "r²SCAN relaxation, 128 runs (170 atoms): 99 to 728 s each on 16 vCPUs (AMD EPYC, Intel Xeon).", "HSE06 single point, 4 runs (170 atoms): 606 to 1,028 s each on 16 vCPUs (AMD EPYC, Intel Xeon)."]}